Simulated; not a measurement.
{"formula": "Li2CaMgCl6", "space_group": "R3", "property": "band gap", "method": {"name": "HSE06, without phonons or spin–orbit coupling, but for the values that name the coupling", "program": "dft"}, "structure": {"cell": {"a": 6.478, "c": 17.856}, "sites": [["Li", "3a", 0, 0, 0], ["Li", "3a", 0, 0, 0.4962], ["Ca", "3a", 0, 0, 0.1964], ["Mg", "3a", 0, 0, 0.6923], ["Cl", "9b", 0.0107, 0.3384, 0.7633], ["Cl", "9b", 0.0204, 0.7081, 0.6023]], "relaxed_in": "r²SCAN", "starting_structure": "a calculated one from the Alexandria database"}, "values": {"band_gap_eV": 7.08, "gap_type": "direct", "valence_top_at": "Γ", "conduction_bottom_at": "Γ", "least_direct_gap_eV": 7.08, "band_gap_with_spin_orbit_eV": 7.05}, "ground_state": {"method": "r²SCAN", "program": "dft", "energy_above_hull_meV_per_atom": 24, "band_gap_eV": 6.48, "magnetic_order": "none"}, "notes_on_the_results": {"notes": ["The gap with spin–orbit coupling is HSE06's, less the 0.03 eV that the coupling takes from the gap in r²SCAN on this structure."], "on_the_method": {"known_error": "In our tests on 19 halides to which it gave over 6 eV, HSE06 was 2 eV narrower than the measured gap on average."}}, "run_times": {"this_property": ["HSE06 single point with band energies (10 atoms, 3×3×3 k-mesh, bands at 3 k-points): 18 s on 16 vCPUs (Intel Xeon).", "r²SCAN+SOC single point with band energies (10 atoms, 50 k-points, with a search for the band edges over many further k-points): 16 s on 16 vCPUs (Intel Xeon).", "Together these used 9.1 vCPU-minutes.", "Of these, the runs added for a study of the band edges with spin–orbit coupling (methods run: r²SCAN+SOC) used 4.3 vCPU-minutes.", "A calculation may also rest on runs that weren't added for it."]}}